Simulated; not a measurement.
{"formula": "Nb2C", "space_group": "P-3m1", "property": "core-level shift in X-ray photoemission", "of": {"line": "C 1s", "reference": "graphite, in space group 194"}, "method": {"name": "r²SCAN without spin–orbit coupling, with a core electron lifted to the Fermi level on one atom in a supercell of 54 atoms, and the valence electrons relaxed (ΔSCF). Our own script subtracts the reference crystal's result", "program": "VASP 6.6.1", "known_error": "In our tests on 43 lines of metals it missed the measured shifts by 0.3 eV on average, and Pd's and Pt's in intermetallics were about 0.6 too high."}, "notes": ["A positive shift is a higher binding energy than the reference's. The initial-state part is from the level's depth in the ground state, and the screening part is positive where the hole is screened less well than in the reference. Satellites, vibrations and surfaces are left out.", "The level's depth is from the crystal's own cell, and the screening part from two runs of the supercell with the same settings, with the hole and without. There the hole's atom is a species of its own, and the others may have softer PAW files.", "The reference was calculated at its measured structure.", "The remaining notes are on the crystal's structure and ground state.", "A real form can lie above another if it is made at high pressure or temperature. DFT can also misrank two forms, as r²SCAN puts rutile above anatase, and hcp Co above bcc."], "caution": "The crystal's structure or ground state is in some doubt; see the notes after the results.", "structure": {"cell": {"a": 3.133, "c": 4.983}, "sites": [["Nb", "2d", "1/3", "2/3", 0.2504], ["C", "1a", 0, 0, 0]], "relaxed_in": "r²SCAN", "starting_structure": "a calculated one from the Materials Project"}, "values": {"binding_energy_from_the_fermi_level_eV": 282.53, "binding_energy_shift_eV": -1.87, "initial_state_part_eV": -0.72, "screening_part_eV": -1.15, "counted_from": "the Fermi level", "reference_counted_from": "the Fermi level"}, "ground_state": {"method": "r²SCAN", "program": "our DFT code", "energy_above_hull_meV_per_atom": 11, "magnetic_order": "none"}, "notes_on_the_results": {"notes": ["The remaining notes are on the crystal's structure and ground state.", "The crystal lies 11 meV per atom above another structure of this formula, one from the Materials Project in space group Pnma."]}, "run_times": {"this_property": ["VASP, r²SCAN ground state with its core levels, 2 runs: 23 s (4 atoms, 7,290 k-points) and 61 s (3 atoms, 6,048 k-points) on 16 vCPUs (AMD EPYC).", "VASP, r²SCAN ΔSCF core-level binding energy from a ground state and a core-hole run, 2 runs (48 k-points): 6.3 min (96 atoms) and 12 min (54 atoms) on 16 vCPUs (AMD EPYC).", "Together these used 5.2 vCPU-hours.", "Its runs, timed or not, include those on its reference."]}}